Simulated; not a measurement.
{"formula": "MgZnSnSe4", "space_group": "I-4", "property": "spin–orbit splittings at the band edges", "method": {"name": "r²SCAN with spin–orbit coupling", "program": "dft", "known_error": "In our tests on 11 semiconductors with no atom heavier than tellurium, r²SCAN's split-off energies were typically 5% under the measured ones (in Carrier and Wei, arXiv:cond-mat/0403409), while its gaps are usually too narrow, and its spin splittings have had only one test against measurement (Sakano et al., arXiv:1205.3005)."}, "notes": ["The bands, and so the gap, were made self-consistent with spin–orbit coupling, with no atom moved.", "The remaining notes are on the crystal's structure and ground state.", "The gap in r²SCAN+rVV10 is typically 20 to 30% too narrow, by our tests.", "With spin–orbit coupling a gap in r²SCAN+rVV10 is usually too narrow, so it needn't be nearer the real one than the gap without."], "structure": {"cell": {"a": 5.737, "c": 11.21}, "sites": [["Mg", "2a", 0, 0, 0], ["Zn", "2c", 0, 0.5, 0.25], ["Sn", "2b", 0, 0, 0.5], ["Se", "8g", 0.2352, 0.259, 0.6395]], "relaxed_in": "r²SCAN+rVV10", "starting_structure": "a calculated one from the Alexandria database"}, "values": {"r²SCAN_gap_without_the_coupling_eV": 1.73, "r²SCAN_gap_with_the_coupling_eV": 1.62, "valence_top_at": "Γ", "conduction_bottom_at": "Γ", "valence_split_off_energy_eV": 0.36, "valence_spin_splitting_meV": 0, "valence_spin_splitting_coefficient_α_eV_Å": "under 0.05", "conduction_spin_splitting_meV": 0, "conduction_spin_splitting_coefficient_α_eV_Å": 0.07}, "ground_state": {"method": "r²SCAN+rVV10", "program": "dft", "energy_above_hull_meV_per_atom": 43, "magnetic_order": "none"}, "notes_on_the_results": {"notes": ["Without the coupling, the valence edge at Γ has three levels within 158 meV. With it, the second pair of levels there lies 85 meV lower than the first, and the third 428 meV lower. That fits one threefold level which the crystal field has split, with a split-off energy of 359 meV, though the levels' orbitals weren't examined.", "Without the coupling, the conduction edge isn't a threefold level that lies clear of the other bands, so it gets no split-off energy.", "Spins at the valence edge: the band's two branches lie within 1 meV of each other. Near Γ they have no splitting that is linear in k, or one with a coefficient under 0.05 eV Å. The fit gives about 0.034, which is too small to be resolved here.", "Spins at the conduction edge: the band's two branches lie within 1 meV of each other. Near Γ they part by 2αk, with a linear coefficient α of 0.07 eV Å across [0 0 1] and next to nothing along it. The spins turn the opposite way to k as k goes round the point, in Dresselhaus's pattern. Their component along any one axis makes up at most 50% of their squared length, with each direction of k weighted by its splitting squared. Rashba's pattern makes up 0% of the spins' squared length, with the same weights."]}, "run_times": {"this_property": ["r²SCAN single point, 2 runs (7 atoms): 10 s (4×4×4 k-mesh) and 18 s (200 k-points) on 4 vCPUs (AMD EPYC).", "r²SCAN single point with band energies, 2 runs (7 atoms, 4×4×4 k-mesh): 8 s (bands at 3 k-points) and 16 s (bands at 62 k-points) on 4 vCPUs (AMD EPYC).", "r²SCAN+SOC single point with band energies (7 atoms, 4×4×4 k-mesh, with a search for the band edges over many further k-points): 21 s on 16 vCPUs (AMD EPYC).", "Together these used 9.1 vCPU-minutes."]}}